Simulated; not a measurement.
{"formula": "Sr2CeO4", "space_group": "Pbam", "property": "lattice thermal conductivity", "of": {"temperature_K": 300}, "method": {"name": "the phonons' Boltzmann equation with three-phonon, four-phonon and isotope scattering, and wave-like tunnelling between branches, on forces from r²SCAN", "program": "The DFT code, phono3py 4.13 and FourPhonon 1.3, with our own scripts for the force constants", "known_error": "In our test of r²SCAN near 300 K on 44 crystals that are bonded in three dimensions, it lay typically 13% above single crystals' measured values and 50% above polycrystals', and one in ten was off by a factor of 2."}, "notes": ["The crystal is taken as perfectly ordered, and any mixing of its elements on one kind of site, as in a solid solution, would usually lower the conductivity, and greatly if their masses differ widely.", "The conductivity is a mean over directions, for the perfect lattice as it is at 0 K, whether or not that survives to this temperature.", "The force constants were fitted to the forces in 100 randomly displaced supercells, with Born charges found by perturbation theory with r²SCAN.", "The strongest bonds set the cubic forces' share, which says little of a loosely held atom.", "The carriers' medians are weighted by the heat that each mode carries, and that of the free path needn't be the product of the other two. These medians follow whichever modes still carry the heat, so more scattering can raise them.", "Branches are counted from the lowest at each wavevector.", "The phonons' mesh has 585 wavevectors, and a listed mode's share of the heat is that of all its equivalent wavevectors together. The modes nearest Γ also stand for the longer waves that the mesh misses, so their shares, and those of the lowest frequencies, depend on the mesh.", "Tunnelling between branches is in the conductivity, and is left out of the shares of the heat and of the medians.", "An element's sites are numbered in the order in which the structure lists them.", "Wavevectors q are in the reciprocal axes of the conventional cell.", "The remaining notes are on the crystal's structure and ground state.", "The gap in r²SCAN is typically 20 to 30% too narrow, by our tests."], "values": {"conductivity_W_per_m_K": 6.3, "conductivity_by_axis_W_per_m_K": {"a": 5.5, "b": 5.2, "c": 8.1}, "isotopically_pure_conductivity_W_per_m_K": 6.3, "conductivity_in_100_nm_grains_W_per_m_K": 4.1, "conductivity_by_axis_within_one_100_nm_grain_W_per_m_K": {"a": 3.5, "b": 3.4, "c": 5.6}, "frequency_below_which_heat_is_carried_in_100_nm_grains_cm-1": {"50%": 83, "90%": 199}, "percent_of_heat_by_the_lowest_three_branches_in_100_nm_grains": 47, "lattice_thermal_diffusivity_mm2_per_s": 2.9, "isochoric_heat_capacity_MJ_per_m3_K": 2.19, "heat_carriers": {"median_free_path_nm": 35, "median_speed_km_per_s": 2.7, "median_lifetime_ps": 11, "percent_of_heat_capacity_that_carries_half_the_heat": 0.96}, "frequency_below_which_heat_is_carried_cm-1": {"50%": 62, "90%": 157}, "percent_of_heat_by_frequency_cm-1": {"0 to 50": 40, "50 to 100": 33, "100 to 150": 16, "150 to 200": 5, "200 to 250": 1, "250 to 300": 1, "over 300": 4}, "percent_of_heat_by_branch": {"1": 17, "2": 23, "3": 22, "4": 5, "5": 6, "6": 3, "7 to 42": 23}, "modes_that_carry_the_most_heat": [{"branch": 3, "at": "q = (0, 0, 1/13)", "equivalent_wavevectors": 2, "frequency_cm-1": 44, "speed_km_per_s": 6.0, "lifetime_ps": 52, "percent_of_heat": 4.0}, {"branch": 3, "at": "q = (1/9, 0, 0)", "equivalent_wavevectors": 2, "frequency_cm-1": 36, "speed_km_per_s": 5.9, "lifetime_ps": 54, "percent_of_heat": 3.2}, {"branch": 2, "at": "q = (1/9, 0, 1/13)", "equivalent_wavevectors": 4, "frequency_cm-1": 33, "speed_km_per_s": 3.5, "lifetime_ps": 75, "percent_of_heat": 3.2}, {"branch": 2, "at": "q = (1/9, 1/5, 1/13)", "equivalent_wavevectors": 8, "frequency_cm-1": 39, "speed_km_per_s": 3.4, "lifetime_ps": 36, "percent_of_heat": 2.5}, {"branch": 2, "at": "q = (0, 1/5, 0)", "equivalent_wavevectors": 2, "frequency_cm-1": 22, "speed_km_per_s": 3.3, "lifetime_ps": 110, "percent_of_heat": 2.3}, {"branch": 3, "at": "q = (0, 1/5, 1/13)", "equivalent_wavevectors": 4, "frequency_cm-1": 56, "speed_km_per_s": 5.6, "lifetime_ps": 22, "percent_of_heat": 2.3}, {"branch": 3, "at": "q = (0, 1/5, 0)", "equivalent_wavevectors": 2, "frequency_cm-1": 31, "speed_km_per_s": 4.8, "lifetime_ps": 52, "percent_of_heat": 2.2}, {"branch": 1, "at": "q = (1/9, 1/5, 0)", "equivalent_wavevectors": 4, "frequency_cm-1": 25, "speed_km_per_s": 2.8, "lifetime_ps": 78, "percent_of_heat": 2.0}], "heat_capacity_weighted_anharmonic_linewidth_percent_of_frequency": 2.3, "cubic_forces_at_classical_thermal_displacements_percent_of_harmonic": 16, "four_phonon_percent_of_heat_carrying_phonons_scattering": 6, "tunnelling_percent_of_conductivity": 5}, "structure": {"cell": {"a": 6.118, "b": 10.336, "c": 3.617}, "sites": [["Sr", "4g", 0.0637, 0.3207, 0], ["Ce", "2b", 0, 0, 0.5], ["O", "4g", 0.2267, 0.0431, 0], ["O", "4h", 0.1434, 0.8058, 0.5]], "relaxed_in": "r²SCAN", "starting_structure": "a calculated one from the Materials Project"}, "ground_state": {"method": "r²SCAN", "program": "dft", "energy_above_hull_meV_per_atom": 0, "magnetic_order": "none"}, "notes_on_the_results": {"notes": ["The conductivity would be 7% higher without four-phonon scattering, and unchanged in the relaxation-time approximation.", "Our own correction for the longest sound waves, which phono3py's mesh samples poorly, gives 13% of the conductivity.", "The grains' walls are taken to scatter every phonon. The conductivity in grains includes 0.30 W/(m K) of tunnelling, which was calculated again with the walls' scattering added to the modes' widths. The values by axis within one grain include tunnelling.", "Tunnelling isn't calculated again for the mean values without four-phonon scattering and with one isotope of each element, but is held at 0.29 W/(m K).", "By the fitted force constants, the lowest optical mode at Γ is 81 cm⁻¹, moving the atoms mostly along a, with 63% of its kinetic energy on Ce, 21% on O (18% on O1) and 16% on Sr; and the lowest mode of the waves that double the cell, at q = (0, 1/2, 0), is 48 cm⁻¹, moving the atoms mostly along a, with 44% of its kinetic energy on Sr, 41% on Ce and 16% on O. A mode can be low because its atoms are heavy, so these shares needn't show which atom is held most loosely.", "A separate calculation of its harmonic spectrum, by frozen waves, found no imaginary mode at its own wavevectors."]}, "run_times": {"this_property": ["Drawing of randomly displaced supercells: 2 s on 4 vCPUs (AMD EPYC).", "r²SCAN single point, 50 runs: from 21 s (42 atoms, 12 k-points) to 70 s (70 atoms, 8 k-points) on 16 vCPUs (AMD EPYC), summing to 35 min.", "r²SCAN single point, 54 runs: from 41 s (56 atoms, 2 k-points) to 1.8 min (56 atoms, 4 k-points) on 4 vCPUs (AMD EPYC), summing to 74 min.", "r²SCAN DFPT permittivity and Born charges with their ground state (14 atoms, 72 k-points, 96-point k-mesh for the field's response in a reduced basis, 384-point k-mesh for the sum of the electric susceptibility): 2.5 min on 16 vCPUs (AMD EPYC).", "phono3py and FourPhonon, phonon Boltzmann transport with three-phonon scattering and randomly sampled four-phonon processes, after a fit of force constants to given forces (14 atoms, 585 three-phonon q-points): 3.1 min on 16 vCPUs (Intel Xeon).", "Together these used 16 vCPU-hours."]}}